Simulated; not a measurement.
{"formula": "Ca2SiO4", "space_group": "P2_1/c", "property": "phonon spectrum", "method": {"name": "harmonic phonons by finite displacements in r²SCAN", "program": "The DFT code for the forces and phonopy 4.13 for the interpolation, with our own scripts for the force constants and sums", "known_error": "In our tests of r²SCAN on insulators without moments, the highest optical frequency at Γ, without any longitudinal shift, was typically 1.3% from the measured one (91 crystals) and the entropy at 298 K 1.2% (62), with nine in ten within about 6 and 4%, but one soft polar mode was 30% too low."}, "notes": ["The force constants are from frozen waves at 8 distinct wavevectors, on a superlattice that is at least 16 Å across.", "The LO–TO splitting is from Born charges and ε∞ found by perturbation theory with r²SCAN.", "The optical frequencies at Γ are without the shift of the longitudinal modes.", "The sums over the modes are given whether or not the crystal survives to each temperature, and leave out anharmonicity and thermal expansion.", "An instability between the calculated wavevectors could be missed, as could a weak one to a uniform strain.", "The Debye temperature is that of a Debye spectrum with the same mean frequency, and can lie far from the usual one, which rests on the sound waves.", "The dispersion's lines are in the reciprocal axes of the conventional cell, and run from Γ up to the wave that doubles the primitive cell. A point with * is interpolated, which is least sure for the lowest branches, and can make a real mode imaginary. At ζ = 0 the longitudinal modes have their shift for that direction. Only the lowest and the highest modes are listed, and … stands for the rest.", "Wavevectors q are in the reciprocal axes of the conventional cell.", "The remaining notes are on the crystal's structure and ground state.", "A real form can lie above another if it is made at high pressure or temperature. DFT can also misrank two forms, as r²SCAN puts rutile above anatase, and hcp Co above bcc.", "The gap in r²SCAN is typically 20 to 30% too narrow, by our tests."], "values": {"has_imaginary_modes": false, "highest_frequency_cm-1": 1021, "optical_frequencies_at_gamma_cm-1": [49, 50, 68, 79, 81, 83, 94, 95, 100, 100, 105, 110, 112, 121, 122, 127, 133, 134, 137, 138, 141, 144, 155, 157, 159, 162, 163, 165, 165, 177, 179, 181, 183, 184, 190, 191, 196, 198, 202, 202, 204, 210, 212, 212, 216, 218, 218, 224, 225, 226, 229, 233, 241, 243, 244, 247, 251, 251, 255, 257, 259, 269, 270, 273, 273, 275, 280, 281, 283, 288, 291, 293, 294, 295, 296, 300, 306, 310, 313, 314, 315, 317, 318, 320, 321, 335, 336, 344, 348, 350, 354, 358, 362, 387, 391, 394, 394, 395, 399, 408, 414, 428, 431, 440, 443, 447, 459, 465, 469, 477, 487, 490, 498, 500, 500, 502, 513, 523, 525, 531, 535, 537, 541, 545, 547, 548, 549, 555, 563, 571, 574, 580, 582, 828, 829, 836, 837, 846, 847, 848, 850, 865, 867, 876, 880, 886, 888, 888, 899, 899, 901, 906, 909, 913, 918, 928, 931, 934, 935, 942, 955, 959, 964, 980, 996], "highest_longitudinal_frequency_at_gamma_cm-1": 1021, "frequencies_at_zone_boundary_cm-1": {"q = (0, 1/2, 1/2)": [28, 28, 63, 63, 78, 78, 81, 81, 85, 85, 98, 98, 114, 114, 117, 117, 118, 118, 126, 126, 141, 141, 146, 146, 152, 152, 159, 159, 165, 165, 170, 170, 174, 174, 178, 178, 189, 189, 190, 190, 199, 199, 202, 202, 203, 203, 211, 211, 218, 218, 226, 226, 229, 229, 232, 232, 241, 241, 243, 243, 244, 244, 254, 254, 266, 266, 271, 271, 279, 279, 286, 286, 288, 288, 291, 291, 298, 298, 302, 302, 315, 315, 317, 317, 325, 325, 327, 327, 343, 343, 350, 350, 360, 360, 365, 365, 391, 391, 391, 391, 408, 408, 410, 410, 438, 438, 439, 439, 452, 452, 459, 459, 490, 490, 493, 493, 502, 502, 504, 504, 527, 527, 535, 535, 539, 539, 541, 541, 560, 560, 562, 562, 575, 575, 581, 581, 831, 831, 835, 835, 847, 847, 848, 848, 872, 872, 882, 882, 886, 886, 892, 892, 902, 902, 907, 907, 925, 925, 929, 929, 933, 933, 946, 946, 979, 979, 1000, 1000], "q = (0, 1/2, 0)": [42, 42, 63, 63, 68, 68, 82, 82, 86, 86, 93, 93, 106, 106, 118, 118, 123, 123, 129, 129, 138, 138, 141, 141, 145, 145, 152, 152, 157, 157, 168, 168, 172, 172, 176, 176, 188, 188, 194, 194, 198, 198, 204, 204, 211, 211, 215, 215, 220, 220, 225, 225, 230, 230, 239, 239, 241, 241, 253, 253, 255, 255, 259, 259, 264, 264, 275, 275, 278, 278, 283, 283, 285, 285, 287, 287, 302, 302, 306, 306, 308, 308, 314, 314, 318, 318, 323, 323, 337, 337, 349, 349, 355, 355, 375, 375, 390, 390, 397, 397, 402, 402, 412, 412, 441, 441, 441, 441, 452, 452, 462, 462, 482, 482, 497, 497, 502, 502, 505, 505, 528, 528, 534, 534, 536, 536, 543, 543, 558, 558, 567, 567, 576, 576, 580, 580, 829, 829, 836, 836, 847, 847, 849, 849, 867, 867, 883, 883, 886, 886, 888, 888, 901, 901, 911, 911, 920, 920, 931, 931, 933, 933, 948, 948, 972, 972, 1013, 1013], "q = (0, 0, 1/2)": [47, 47, 60, 60, 65, 65, 81, 81, 87, 87, 96, 96, 99, 99, 109, 109, 124, 124, 127, 127, 138, 138, 144, 144, 147, 147, 158, 158, 164, 164, 166, 166, 176, 176, 179, 179, 184, 184, 196, 196, 204, 204, 207, 207, 208, 208, 216, 216, 217, 217, 225, 225, 227, 227, 231, 231, 239, 239, 249, 249, 251, 251, 259, 259, 261, 261, 280, 280, 282, 282, 285, 285, 288, 288, 294, 294, 301, 301, 305, 305, 309, 309, 314, 314, 324, 324, 326, 326, 338, 338, 342, 342, 354, 354, 378, 378, 388, 388, 396, 396, 403, 403, 407, 407, 436, 436, 437, 437, 454, 454, 466, 466, 487, 487, 495, 495, 504, 504, 508, 508, 525, 525, 532, 532, 541, 541, 548, 548, 550, 550, 557, 557, 575, 575, 581, 581, 831, 831, 836, 836, 846, 846, 849, 849, 870, 870, 881, 881, 888, 888, 897, 897, 905, 905, 912, 912, 923, 923, 928, 928, 936, 936, 958, 958, 968, 968, 987, 987], "q = (1/2, 0, 1/2)": [51, 51, 69, 69, 77, 77, 81, 81, 88, 88, 97, 97, 108, 108, 112, 112, 124, 124, 129, 129, 135, 135, 139, 139, 144, 144, 152, 152, 159, 159, 170, 170, 171, 171, 177, 177, 182, 182, 190, 190, 196, 196, 202, 202, 210, 210, 215, 215, 217, 217, 225, 225, 228, 228, 234, 234, 244, 244, 246, 246, 255, 255, 257, 257, 271, 271, 275, 275, 280, 280, 283, 283, 295, 295, 298, 298, 302, 302, 308, 308, 312, 312, 314, 314, 321, 321, 333, 333, 342, 342, 344, 344, 352, 352, 357, 357, 391, 391, 395, 395, 398, 398, 409, 409, 430, 430, 445, 445, 459, 459, 468, 468, 484, 484, 496, 496, 504, 504, 511, 511, 529, 529, 530, 530, 538, 538, 543, 543, 556, 556, 563, 563, 572, 572, 580, 580, 831, 831, 835, 835, 847, 847, 848, 848, 874, 874, 879, 879, 882, 882, 890, 890, 897, 897, 906, 906, 920, 920, 927, 927, 942, 942, 962, 962, 980, 980, 987, 987], "q = (1/2, 0, 0)": [54, 58, 61, 67, 74, 79, 90, 92, 95, 99, 101, 104, 111, 112, 114, 114, 116, 120, 124, 125, 127, 129, 137, 138, 142, 145, 146, 151, 155, 156, 164, 167, 170, 174, 175, 178, 181, 181, 187, 188, 194, 198, 200, 202, 202, 205, 207, 212, 215, 223, 224, 225, 231, 239, 241, 243, 244, 248, 248, 253, 254, 255, 257, 267, 267, 268, 272, 275, 281, 287, 288, 288, 292, 293, 294, 294, 299, 303, 303, 308, 308, 308, 314, 319, 325, 326, 330, 333, 334, 339, 347, 350, 352, 356, 358, 371, 381, 390, 391, 393, 398, 407, 410, 416, 427, 434, 442, 443, 445, 456, 476, 477, 478, 489, 490, 496, 502, 504, 505, 513, 526, 528, 529, 536, 536, 538, 546, 548, 552, 557, 559, 564, 572, 575, 578, 579, 829, 829, 836, 837, 846, 847, 848, 849, 866, 868, 877, 883, 885, 886, 887, 894, 896, 901, 905, 905, 914, 922, 925, 933, 947, 948, 955, 957, 978, 985, 986, 989], "q = (1/2, 1/2, 1/2)": [54, 54, 68, 68, 82, 82, 92, 92, 94, 94, 106, 106, 107, 107, 112, 112, 115, 115, 120, 120, 130, 130, 146, 146, 153, 153, 154, 154, 159, 159, 164, 164, 172, 172, 177, 177, 186, 186, 193, 193, 196, 196, 203, 203, 204, 204, 218, 218, 218, 218, 226, 226, 228, 228, 234, 234, 237, 237, 245, 245, 247, 247, 259, 259, 260, 260, 272, 272, 280, 280, 284, 284, 291, 291, 297, 297, 300, 300, 305, 305, 309, 309, 318, 318, 331, 331, 333, 333, 340, 340, 344, 344, 354, 354, 358, 358, 393, 393, 394, 394, 404, 404, 409, 409, 437, 437, 447, 447, 451, 451, 462, 462, 485, 485, 497, 497, 502, 502, 510, 510, 530, 530, 531, 531, 535, 535, 550, 550, 554, 554, 562, 562, 572, 572, 582, 582, 831, 831, 835, 835, 847, 847, 848, 848, 876, 876, 876, 876, 885, 885, 886, 886, 899, 899, 904, 904, 922, 922, 925, 925, 943, 943, 957, 957, 974, 974, 1001, 1001], "q = (1/2, 1/2, 0)": [60, 60, 66, 66, 81, 81, 95, 95, 98, 98, 100, 100, 108, 108, 117, 117, 120, 120, 124, 124, 134, 134, 143, 143, 150, 150, 154, 154, 156, 156, 164, 164, 171, 171, 174, 174, 181, 181, 186, 186, 191, 191, 206, 206, 207, 207, 210, 210, 215, 215, 221, 221, 230, 230, 241, 241, 244, 244, 247, 247, 247, 247, 261, 261, 269, 269, 278, 278, 281, 281, 287, 287, 289, 289, 294, 294, 299, 299, 300, 300, 308, 308, 318, 318, 322, 322, 332, 332, 347, 347, 351, 351, 356, 356, 357, 357, 388, 388, 400, 400, 404, 404, 409, 409, 434, 434, 443, 443, 451, 451, 469, 469, 480, 480, 497, 497, 506, 506, 507, 507, 527, 527, 531, 531, 540, 540, 546, 546, 556, 556, 562, 562, 573, 573, 580, 580, 829, 829, 836, 836, 847, 847, 848, 848, 868, 868, 881, 881, 883, 883, 892, 892, 897, 897, 905, 905, 922, 922, 924, 924, 947, 947, 951, 951, 976, 976, 1003, 1003]}, "dispersion_cm-1": {"(ζ, 0, 0)": {"ζ = 0": [0, 0, 0, 49, 50, 68, 79, 83, 85, 94, 95, 100, 100, 105, 110, 112, 121, "…", 959, 964, 976, 988, 996], "ζ = 1/4*": [32, 33, 54, 61, 62, 77, 84, 88, 88, 91, 97, 100, 101, 106, 112, 117, "…", 958, 974, 977, 987, 994], "ζ = 1/2": [54, 58, 61, 67, 74, 79, 90, 92, 95, 99, 101, 104, 111, 112, 114, "…", 957, 978, 985, 986, 989]}, "(0, ζ, 0)": {"ζ = 0": [0, 0, 0, 50, 53, 68, 79, 81, 83, 94, 95, 100, 100, 106, 110, 112, 121, "…", 955, 964, 980, 996, 1021], "ζ = 1/4*": [27, 33, 49, 54, 63, 73, 75, 81, 82, 93, 94, 97, 98, 109, 110, "…", 959, 962, 977, 1003, 1019], "ζ = 1/2": [42, 42, 63, 63, 67, 67, 82, 82, 86, 86, 93, 93, 106, 106, 118, 118, 123, 123, 129, 129, 138, 138, 141, 141, 145, 145, 152, 152, 157, 157, "…", 931, 931, 933, 933, 948, 948, 972, 972, 1013, 1013]}, "(0, 0, ζ)": {"ζ = 0": [0, 0, 0, 49, 50, 68, 79, 83, 88, 94, 95, 100, 100, 105, 110, 112, 121, "…", 959, 964, 967, 982, 996], "ζ = 1/4*": [24, 32, 50, 53, 62, 73, 77, 81, 83, 88, 91, 95, 105, 106, 110, "…", 958, 966, 968, 983, 993], "ζ = 1/2": [47, 47, 60, 60, 65, 65, 81, 81, 87, 87, 96, 96, 99, 99, 109, 109, 124, 124, 127, 127, 138, 138, 144, 144, 147, 147, 158, 158, 164, 164, "…", 928, 928, 936, 936, 958, 958, 968, 968, 987, 987]}}, "density_of_states": {"bin_width_cm-1": 100, "percent_of_modes": [7, 18, 21, 14, 9, 12, 0, 0, 10, 9, 0]}, "mean_frequency_cm-1": 410, "mean_frequency_by_element_cm-1": {"Ca": 225, "Si": 588, "O": 459}, "debye_temperature_of_the_mean_frequency_K": 787, "widest_gap_cm-1": 246, "branch_groups": [{"branches": 104, "range_cm-1": [0, 418], "kinetic_energy_percent": {"O": 47, "Ca": 45}}, {"branches": 32, "range_cm-1": [427, 582], "kinetic_energy_percent": {"O": 80, "Si": 15}}, {"branches": 4, "range_cm-1": [828, 837], "kinetic_energy_percent": {"O": 93}}, {"branches": 4, "range_cm-1": [846, 851], "kinetic_energy_percent": {"O": 96}}, {"branches": 24, "range_cm-1": [865, 1021], "kinetic_energy_percent": {"O": 57, "Si": 43}}], "zero_point_energy_meV_per_atom": 76.3, "vibrational_free_energy_meV_per_atom": {"50 K": 76, "100 K": 75, "200 K": 66, "298 K": 50, "600 K": -31, "1000 K": -194}, "vibrational_entropy_J_per_K_mol_atoms": {"50 K": 1.2, "100 K": 4.5, "200 K": 12.0, "298 K": 18.4, "600 K": 32.7, "1000 K": 44.6}, "isochoric_heat_capacity_J_per_K_mol_atoms": {"50 K": 2.6, "100 K": 7.5, "200 K": 14.2, "298 K": 17.9, "600 K": 22.5, "1000 K": 24.0}, "isochoric_specific_heat_at_298_K_J_per_g_K": 0.728, "mean_on_site_force_constant_N_per_m": {"Ca": 147, "Si": 743, "O": 266}, "rms_displacement_along_one_axis_at_298_K_Å": {"Ca": 0.1, "Si": 0.081, "O": 0.108}, "rms_displacement_along_one_axis_at_0_K_Å": {"Ca": 0.05, "Si": 0.043, "O": 0.061}, "rms_displacement_by_axis_at_298_K_Å": {"Ca": {"a": 0.102, "b": 0.09, "c": 0.107}, "Si": {"a": 0.08, "b": 0.078, "c": 0.085}, "O": {"a": 0.109, "b": 0.103, "c": 0.112}}}, "measured": ["Measured on Ca2SiO4 (γ, Pnma): heat capacity 126.8 J/(mol K), or 18.11 J/(K·mol of atoms) (298 K).", "Measured on Ca2SiO4 (γ, Pnma): heat capacity 30.27 cal/(mol K), or 18.09 J/(K·mol of atoms) (298 K).", "Measured on Ca2SiO4 (phase not stated): heat capacity 18.4 J/(K·mol of atoms) (single crystal, 298 K).", "Measured on Ca2SiO4 (β (larnite), P21/c): standard entropy 127.6 J/(mol K) (298.15 K).", "Measured on Ca2SiO4 (beta, P21/c): standard entropy 127.74 J/(mol K).", "Measured on Ca2SiO4 (phase not stated): standard entropy 120.5 J/(mol K) (298 K)."], "structure": {"cell": {"a": 8.336, "b": 9.636, "c": 9.965, "beta": 97.06}, "sites": [["Ca", "4e", 0.1234, 0.0491, 0.2904], ["Ca", "4e", 0.1716, 0.0788, 0.9284], ["Ca", "4e", 0.3206, 0.0745, 0.5965], ["Ca", "4e", 0.3996, 0.7171, 0.5624], ["Si", "4e", 0.0199, 0.7042, 0.9299], ["Si", "4e", 0.4519, 0.0691, 0.1934], ["O", "4e", 0.0659, 0.1217, 0.7042], ["O", "4e", 0.0393, 0.6304, 0.4019], ["O", "4e", 0.1136, 0.1926, 0.4627], ["O", "4e", 0.1912, 0.6275, -0.0174], ["O", "4e", 0.2868, -0.0139, 0.1337], ["O", "4e", 0.4006, 0.0355, 0.8308], ["O", "4e", 0.4508, 0.0905, 0.3572], ["O", "4e", 0.4611, 0.217, 0.1172]], "relaxed_in": "r²SCAN", "starting_structure": "a measured one from the Crystallography Open Database"}, "ground_state": {"method": "r²SCAN", "program": "dft", "energy_above_hull_meV_per_atom": 16, "magnetic_order": "none"}, "notes_on_the_results": {"notes": ["The zone's boundary is listed only where a wave doubles the cell. The softest mode there has 50% of its kinetic energy on Ca and 41% on O. O moves furthest.", "The remaining notes are on the crystal's structure and ground state.", "The crystal lies 16 meV per atom above another structure of this formula, a measured one (COD 9014595) in space group Pnma."]}, "run_times": {"this_property": ["r²SCAN single point, 382 runs: from 13 s (56 atoms, 16 k-points) to 53 s (112 atoms, 8 k-points) on 16 vCPUs (AMD EPYC), summing to 3.2 h.", "r²SCAN DFPT permittivity and Born charges with their ground state (56 atoms, 12 k-points, further k-points of its own for the field's response): 52 s on 16 vCPUs (AMD EPYC).", "phonopy, phonon spectrum and thermal properties from given force constants (56 atoms): 20 s on 4 vCPUs (AMD EPYC).", "phonopy, phonon density of states from given force constants (56 atoms): 5 s on 4 vCPUs (AMD EPYC).", "phonopy, phonon dispersion from given force constants (56 atoms): 3 s on 4 vCPUs (AMD EPYC).", "Together these used 52 vCPU-hours."]}}